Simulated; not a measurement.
{"formula": "C15H15NO8", "space_group": "P-1", "property": "orbital make-up of the electronic states", "method": {"name": "r²SCAN+rVV10, with Löwdin's projections of the states", "program": "our DFT code", "known_error": "In our tests on 61 crystals, our DFT code and VASP agreed within 0.05 eV on a centre and 1 point on a share nine times in ten, but another choice of orbitals often changes a share by 10 to 60% of itself, and typically moves a centre by 0.1 eV, or by 0.3 for an early metal's d and 0.7 for a metal's p."}, "notes": ["Our DFT code projects the states on free atoms' orbitals, made orthogonal by Löwdin's method, and our own script averages over energy, so counts and shares are approximate.", "A shell's centre is the mean energy of the middle 80% of its filled states, over all its element's atoms, and its marks are the means around their 10% and 90% points. Its count includes its share of the bonds, so a formally empty shell has one too.", "What a shell has below the lowest energy that is counted, as in the 2s bands of N, O and F, is left out, so its count can be short.", "Energies are from the valence-band top, and states are counted down to −12 eV. A shell may have gaps between its marks, so its centre is a mean and needn't be a level. Weight in a distant band can pull a mark far out, and the centre too.", "The shares of the highest filled and the lowest empty state are means over any states that are degenerate with them. Those within 0.3 eV can differ, since a flatter band nearby can outweigh that state.", "The rest of the states lies in shells that aren't named, such as most elements' outer s, or in no orbital, as between the atoms.", "The remaining notes are on the crystal's structure and ground state.", "In a crystal of molecules, the gap in r²SCAN+rVV10 was typically 35 to 45% narrower than by G₀W₀ in our tests."], "structure": {"cell": {"a": 7.743, "b": 7.926, "c": 13.184, "alpha": 75.27, "beta": 75.21, "gamma": 70.94}, "sites": [["C", "2i", 0.0392, 0.0692, 0.2931], ["C", "2i", 0.0874, 0.9782, 0.1975], ["C", "2i", 0.1071, 0.752, 0.888], ["C", "2i", 0.1365, 0.6329, 0.9923], ["C", "2i", 0.144, 0.5341, 0.656], ["C", "2i", 0.1679, 0.8227, 0.6895], ["C", "2i", 0.171, 0.4119, 0.5912], ["C", "2i", 0.2009, 0.6928, 0.6156], ["C", "2i", 0.2184, 0.7198, 0.7949], ["C", "2i", 0.2546, 0.4504, 0.4848], ["C", "2i", 0.2828, 0.7288, 0.5079], ["C", "2i", 0.2948, 0.8836, 0.1625], ["C", "2i", 0.31, 0.6078, 0.4416], ["C", "2i", 0.3314, 0.3818, 0.0843], ["C", "2i", 0.3964, 0.1269, 0.8454], ["H", "2i", 0.0203, 0.7892, 0.1594], ["H", "2i", 0.0704, 0.9664, 0.3637], ["H", "2i", 0.0786, 0.5055, 0.7394], ["H", "2i", 0.1262, 0.1598, 0.2794], ["H", "2i", 0.1284, 0.2889, 0.6227], ["H", "2i", 0.2239, 0.3116, 0.1141], ["H", "2i", 0.253, 0.9169, 0.6521], ["H", "2i", 0.3259, 0.8522, 0.4758], ["H", "2i", 0.3444, 0.6086, 0.7965], ["H", "2i", 0.3328, 0.4572, 0.1422], ["H", "2i", 0.3252, 0.0688, 0.8082], ["H", "2i", 0.3762, 0.6321, 0.3585], ["H", "2i", 0.356, 0.2746, 0.8244], ["H", "2i", 0.3665, 0.0867, 0.9321], ["H", "2i", 0.4665, 0.2875, 0.0635], ["O", "2i", 0.0198, 0.649, 0.0742], ["O", "2i", 0.0164, 0.1422, 0.7825], ["O", "2i", 0.0535, 0.111, 0.101], ["O", "2i", 0.2399, 0.1785, 0.4592], ["O", "2i", 0.2967, 0.5052, 0.9857], ["O", "2i", 0.3447, 0.7684, 0.108], ["O", "2i", 0.3636, 0.3502, 0.3243], ["O", "2i", 0.4069, 0.9457, 0.1948], ["N", "2i", 0.288, 0.3178, 0.4182]], "relaxed_in": "r²SCAN+rVV10", "starting_structure": "a measured one from the Crystallography Open Database"}, "values": {"filled_shells": {"C 2p": {"electrons_per_atom": 2.6, "centre_eV": -4.98, "lower_mark_eV": -9.3, "upper_mark_eV": -1.3}, "H 1s": {"electrons_per_atom": 0.7, "centre_eV": -5.35, "lower_mark_eV": -9.7, "upper_mark_eV": -2.6}, "O 2p": {"electrons_per_atom": 4.4, "centre_eV": -3.87, "lower_mark_eV": -8.2, "upper_mark_eV": -1.2}, "N 2p": {"electrons_per_atom": 1.9, "centre_eV": -7.96, "lower_mark_eV": -8.6, "upper_mark_eV": -6.5}}, "shares_within_0.3_eV_of_the_valence_band_top_percent": {"C 2p": 61, "O 2p": 33, "H 1s": 4, "the rest": 2}, "shares_within_0.3_eV_of_the_conduction_band_bottom_percent": {"O 2p": 42, "C 2p": 29, "N 2p": 26, "the rest": 3}, "shares_of_the_highest_filled_state_percent": {"C 2p": 61, "O 2p": 33, "H 1s": 4, "the rest": 2}, "shares_of_the_lowest_empty_state_percent": {"O 2p": 42, "C 2p": 29, "N 2p": 25, "H 1s": 1, "the rest": 3}}, "ground_state": {"method": "r²SCAN+rVV10", "program": "our DFT code", "energy_above_hull_meV_per_atom": 325, "magnetic_order": "none"}, "run_times": {"this_property": ["Our DFT code, r²SCAN+rVV10 single point with density of states (78 atoms, 48 k-points, 320-point k-mesh for the density of states): 8.5 min on 16 vCPUs (Intel Xeon)."]}}